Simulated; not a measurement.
{"formula": "YAgW2O8", "space_group": "P-1", "property": "band gap", "method": {"name": "HSE06, without phonons or spin–orbit coupling, but for the values that name the coupling", "program": "dft", "known_error": "In our tests on 25 oxides of early transition metals to which it gave 2 to 4 eV, HSE06 missed the measured gap, mostly an edge of absorption, by 0.4 eV on average, and was usually too wide."}, "notes": ["The change that spin–orbit coupling makes to the gap is from HSE06 made self-consistent with it.", "Coordinates of k are in the reciprocal axes of the conventional cell."], "structure": {"cell": {"a": 5.199, "b": 5.708, "c": 6.3, "alpha": 63.64, "beta": 68.54, "gamma": 87.55}, "sites": [["Ag", "1a", 0, 0, 0], ["Y", "1e", 0.5, 0.5, 0], ["W", "2i", 0.2609, 0.8208, 0.481], ["O", "2i", 0.1303, 0.1916, 0.3137], ["O", "2i", 0.2482, 0.7138, 0.2614], ["O", "2i", 0.2894, 0.5221, 0.7315], ["O", "2i", 0.3881, -0.0309, 0.7196]], "relaxed_in": "r²SCAN", "starting_structure": "a calculated one from the Materials Project"}, "values": {"band_gap_eV": 3.0, "gap_type": "indirect", "valence_top_at": "zone-boundary point k = (0.5, 0, 0)", "conduction_bottom_at": "zone-boundary point k = (0, 0.5, 0.5)", "least_direct_gap_eV": 3.36, "least_direct_gap_at": "zone-boundary point k = (0, 0.5, 0.5)", "band_gap_with_spin_orbit_eV": 2.97, "least_direct_gap_with_spin_orbit_eV": 3.32}, "ground_state": {"method": "r²SCAN", "program": "dft", "energy_above_hull_meV_per_atom": 51, "band_gap_eV": 1.95, "band_gap_with_spin_orbit_eV": 1.92, "magnetic_order": "none"}, "notes_on_the_results": {"notes": ["The remaining notes are on the crystal's structure and ground state.", "The crystal lies 51 meV per atom above another structure of this formula, one from the Materials Project in space group C2/m."]}, "run_times": {"this_property": ["HSE06 single point (12 atoms, 64 k-points): 12 s on 16 vCPUs (AMD EPYC).", "HSE06 single point with band energies (12 atoms, 36 k-points, bands at 1 k-point): 12 s on 16 vCPUs (AMD EPYC).", "HSE06+SOC single point with band energies (12 atoms, 36 k-points, bands at 1 k-point): 60 s on 16 vCPUs (AMD EPYC).", "Together these used 22 vCPU-minutes."]}}